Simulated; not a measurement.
{"material": "amorphous SiO₂/largely crystalline HfO₂ with an oxide layer of 75% Th and 25% Sr", "family": "dipole layers between amorphous silica and largely crystalline hafnia", "design": {"dopant": "Sr", "codopant": "Th", "share": 75}, "added_cations_1e14_per_cm2": {"Sr": 1.81, "Th": 5.44}, "method": "Learned potentials made this structure. NEP89 quenched the two films, and PET-MAD relaxed them, and then, with every mass set to 25 u, melted the middle of the stack at 5000 K, held it at 3200 K for 4.5 ps, cooled it to 1400 K in 9 ps and then to 100 K, and relaxed it. r²SCAN at 500 eV (PAW, Γ point, dipole correction) then relaxed it for up to 12 steps, towards 0.12 eV/Å. Atoms tagged 0 stayed where the potentials put them, and those tagged 2 moved as one body. The undoped stacks' and crystalline oxides' values were calculated beforehand in the DFT code, with the same PAW files. A threshold shift is the vacuum step of a blank, which is the same stack with a layer of HfO₂, less this stack's.", "check_against_measurements": "This method missed its check: for six elements, differences between mean shifts were 0.32 V off, where 0.25 was allowed and predicting no change gives 0.44. That supports a large change's direction, and not its size. The other quantities are unchecked. Measured with Sr alone, in other stacks: the most negative of five caps of unknown dose (Kirsch et al., Applied Physics Letters, 2008), whose shifts were 0.25 to 0.6 V in size (Sivasubramani et al., VLSI Symposium 2007). No measured shift was compared for Th.", "limits": "There is no silicon channel, gate metal or fixed charge, and the layer was put at the interface by hand. The potentials have no explicit long-range electrostatics. PET-MAD's energies favour large dipoles more than r²SCAN's do, so it probably exaggerates differences between layers. The slab's free faces can set its gap. The melt's height is fixed by an assumed volume for each oxide, which the added thickness mostly repeats.", "note": "This is one small glass. Its step scatters from glass to glass by 0.6 to 1.2 V, depending on the layer, so only the mean of many is a prediction. A state's shares are as the DFT code divides it among the atoms, and another division would give other shares.", "zero_of_the_shifts": "The blank only adds HfO₂ to HfO₂, which should shift nothing, yet its vacuum step lies 0.26 ± 0.05 V from that of the stack with no layer, for an unknown cause. So the zero of these shifts is unsure by about that much, and those from the blank were mostly more negative than the measured ones.", "threshold_shift_of_all_cells_V": {"mean": -0.555, "standard_error": 0.072, "cells": 128, "mean_from_the_stack_with_no_layer": -0.291}, "r2SCAN": {"vacuum_step_hafnia_less_silica_eV": -1.339, "slab_gap_eV": 4.037, "highest_filled_state_shares": {"Si": 0.05, "O": 0.94, "Hf": 0.0, "Th": 0.0, "Sr": 0.01}, "lowest_empty_state_shares": {"Si": 0.0, "O": 0.4, "Hf": 0.54, "Th": 0.06, "Sr": 0.0}, "threshold_shift_V": -0.513, "largest_force_left_eV_per_angstrom": 0.069, "dopants": {"Sr": {"effective_coordination_number": 6.22, "oxygen_bond_angstrom": 2.624, "share_of_its_oxygens_on_Si": 0.93, "share_of_its_oxygens_on_Hf": 0.07}, "Th": {"effective_coordination_number": 5.95, "oxygen_bond_angstrom": 2.347, "share_of_its_oxygens_on_Si": 0.38, "share_of_its_oxygens_on_Hf": 0.66}}, "Si_O_Si_bridges": 41, "oxygens_on_one_Si": 14, "O_O_bonds": 0}, "structure_from_the_learned_potentials": {"cell_angstrom": [10.5, 10.5, 29.0], "elements": "Si Si Si O O O O O Si O O O O O O O O O Si O Si O O O Si O O O O O Si O Si O O Si Si O Si Si Si O O O Si O O O Si O O Si O Si Si O O O O O O O O Si O O O Si Si O Si Si Hf O O Hf Hf O Hf O O O O O O Hf O Hf O Hf Hf O O Hf Hf O O O O Hf O O Hf O O O O Hf Hf Hf O Hf O O O O O Hf O O O O O Hf O Hf Hf O Hf O O O Hf O Hf O O O O O Hf O O O O O Th O Th Sr O O O O Sr O O O O O Th Th O Th Th O", "tags": "1010001100100101101101001010101101011000111101100110110100011001010110001221222122211212222212121222111211211122111121211121212211112222212111211111111111111111111111", "positions_angstrom": [[5.765, 8.911, 13.334], [5.356, 6.507, 5.664], [5.587, 1.454, 8.945], [4.18, 5.397, 5.502], [1.628, 4.806, 5.431], [1.114, 8.47, 7.598], [4.668, 1.963, 10.183], [5.713, 3.943, 11.804], [8.049, 5.33, 5.875], [6.78, 2.412, 8.328], [0.603, 5.526, 17.887], [6.089, 2.103, 5.811], [2.906, 4.525, 7.727], [2.546, 0.569, 11.168], [0.042, 10.028, 5.799], [10.469, 5.695, 14.68], [8.136, 3.212, 11.279], [6.75, 5.894, 5.07], [2.989, 5.524, 9.016], [7.865, 9.226, 10.894], [1.043, 8.726, 6.005], [5.526, 8.052, 9.569], [2.514, 9.02, 5.446], [9.442, 9.755, 8.132], [0.528, 2.053, 9.166], [4.476, 9.098, 7.35], [4.428, 8.133, 13.827], [7.927, 3.803, 6.384], [1.922, 7.495, 13.218], [8.487, 1.21, 6.58], [9.266, 4.088, 10.469], [2.094, 2.389, 9.39], [0.017, 8.71, 8.755], [10.272, 4.604, 11.603], [3.513, 2.834, 5.79], [2.898, 7.937, 14.452], [6.653, 3.303, 15.205], [0.571, 7.324, 5.345], [4.574, 1.642, 6.163], [4.758, 7.742, 8.184], [3.109, 2.005, 10.59], [0.038, 1.106, 10.397], [6.163, 0.049, 9.438], [2.589, 9.429, 15.088], [0.358, 5.767, 5.784], [10.041, 3.281, 9.296], [0.866, 9.208, 10.152], [5.62, 6.753, 7.246], [9.351, 6.058, 8.31], [1.916, 5.796, 10.172], [8.643, 5.215, 9.501], [4.083, 9.208, 5.769], [4.332, 4.984, 9.832], [4.291, 4.504, 11.394], [9.804, 0.37, 7.003], [9.746, 7.385, 9.125], [4.896, 7.964, 5.044], [0.142, 5.61, 7.405], [4.504, 1.344, 7.768], [9.341, 0.229, 14.968], [7.099, 2.738, 13.685], [0.369, 1.413, 7.707], [4.37, 0.25, 5.345], [7.173, 3.847, 12.46], [9.456, 5.36, 5.049], [3.046, 6.637, 15.447], [3.315, 7.041, 8.35], [0.956, 0.026, 11.187], [6.391, 9.244, 10.391], [8.207, 6.273, 7.196], [3.06, 4.377, 6.103], [7.349, 2.369, 6.792], [3.133, 2.625, 17.933], [9.885, 5.19, 23.9], [6.388, 7.997, 23.955], [8.03, 10.337, 19.871], [1.139, 9.148, 23.524], [9.887, 10.44, 23.901], [8.136, 3.898, 23.528], [5.827, 10.364, 14.059], [1.137, 7.678, 22.133], [1.135, 5.154, 21.941], [2.886, 5.19, 23.895], [9.927, 6.405, 20.221], [7.159, 8.175, 13.633], [2.887, 1.314, 22.425], [6.607, 8.942, 19.572], [8.139, 9.147, 23.528], [6.384, 2.748, 23.956], [6.386, 1.311, 22.43], [1.136, 3.898, 23.523], [8.134, 2.427, 22.142], [4.932, 3.836, 17.934], [2.888, 6.564, 22.425], [6.44, 2.48, 18.461], [4.645, 10.404, 21.942], [2.932, 0.781, 20.276], [2.888, 8.0, 23.951], [4.642, 5.154, 21.943], [4.637, 3.898, 23.526], [10.022, 3.858, 19.869], [1.382, 3.363, 14.327], [6.328, 7.608, 17.9], [8.137, 7.677, 22.139], [7.796, 4.365, 15.625], [6.392, 2.065, 16.254], [8.136, 5.151, 21.945], [0.808, 4.441, 15.981], [9.78, 2.438, 18.425], [10.11, 7.305, 18.277], [4.639, 7.678, 22.137], [9.885, 1.312, 22.428], [10.326, 2.827, 16.497], [2.702, 4.209, 16.726], [2.933, 1.403, 16.24], [8.146, 1.023, 18.155], [8.136, 10.402, 21.946], [4.429, 5.432, 16.334], [6.386, 5.188, 23.902], [9.758, 1.049, 20.219], [6.352, 3.817, 20.021], [5.252, 4.138, 15.074], [1.135, 10.403, 21.941], [8.89, 9.891, 16.687], [9.89, 8.0, 23.951], [8.087, 5.07, 19.784], [4.64, 9.148, 23.526], [1.135, 2.427, 22.134], [1.264, 5.038, 19.843], [1.278, 8.26, 18.793], [6.394, 1.085, 20.192], [2.88, 6.274, 20.353], [6.388, 6.562, 22.429], [4.637, 2.429, 22.136], [9.886, 6.563, 22.427], [6.387, 10.438, 23.904], [2.888, 10.441, 23.894], [2.926, 3.86, 19.631], [2.885, 2.75, 23.949], [8.073, 6.504, 18.275], [4.667, 5.101, 19.792], [4.564, 8.984, 17.697], [9.887, 2.75, 23.953], [4.707, 6.362, 18.198], [6.942, 9.289, 16.774], [8.113, 3.636, 18.268], [1.016, 0.912, 15.075], [6.12, 6.667, 16.091], [4.594, 9.932, 19.707], [3.212, 7.885, 11.169], [6.377, 6.318, 20.296], [1.308, 2.093, 18.595], [3.701, 5.653, 12.332], [9.479, 7.983, 16.424], [8.362, 0.212, 12.728], [9.296, 9.168, 18.862], [3.114, 3.294, 11.616], [0.478, 10.478, 12.707], [0.25, 0.19, 17.182], [7.68, 5.272, 12.967], [1.462, 5.164, 12.772], [4.822, 0.009, 16.054], [4.72, 1.206, 18.175], [1.04, 10.301, 19.403], [8.129, 6.4, 14.818], [5.399, 9.21, 11.739]]}, "structure_after_r2SCAN": {"cell_angstrom": [10.5, 10.5, 29.0], "elements": "Si Si Si O O O O O Si O O O O O O O O O Si O Si O O O Si O O O O O Si O Si O O Si Si O Si Si Si O O O Si O O O Si O O Si O Si Si O O O O O O O O Si O O O Si Si O Si Si Hf O O Hf Hf O Hf O O O O O O Hf O Hf O Hf Hf O O Hf Hf O O O O Hf O O Hf O O O O Hf Hf Hf O Hf O O O O O Hf O O O O O Hf O Hf Hf O Hf O O O Hf O Hf O O O O O Hf O O O O O Th O Th Sr O O O O Sr O O O O O Th Th O Th Th O", "tags": "1010001100100101101101001010101101011000111101100110110100011001010110001221222122211212222212121222111211211122111121211121212211112222212111211111111111111111111111", "positions_angstrom": [[5.77, 8.94, 13.201], [5.356, 6.507, 5.664], [5.609, 1.424, 8.924], [4.18, 5.397, 5.502], [1.628, 4.806, 5.431], [1.114, 8.47, 7.598], [4.702, 1.862, 10.194], [5.726, 3.894, 11.682], [8.049, 5.33, 5.875], [6.78, 2.412, 8.328], [0.491, 5.476, 17.661], [6.089, 2.103, 5.811], [2.906, 4.525, 7.727], [2.546, 0.556, 11.159], [0.042, 10.028, 5.799], [10.444, 5.694, 14.492], [8.142, 3.114, 11.147], [6.75, 5.894, 5.07], [2.988, 5.524, 9.003], [7.914, 9.212, 10.818], [1.043, 8.726, 6.005], [5.56, 8.026, 9.542], [2.514, 9.02, 5.446], [9.442, 9.755, 8.132], [0.567, 2.068, 9.142], [4.476, 9.098, 7.35], [4.389, 8.229, 13.702], [7.927, 3.803, 6.384], [1.904, 7.554, 13.038], [8.487, 1.21, 6.58], [9.274, 4.039, 10.391], [2.139, 2.367, 9.364], [0.017, 8.71, 8.755], [10.287, 4.483, 11.533], [3.513, 2.834, 5.79], [2.851, 7.947, 14.302], [6.618, 3.261, 15.025], [0.571, 7.324, 5.345], [4.574, 1.642, 6.163], [4.758, 7.742, 8.184], [3.142, 1.978, 10.575], [0.058, 1.141, 10.378], [6.226, 0.01, 9.321], [2.531, 9.397, 14.989], [0.358, 5.767, 5.784], [10.079, 3.3, 9.198], [0.868, 9.222, 10.129], [5.62, 6.753, 7.246], [9.351, 6.058, 8.31], [1.913, 5.789, 10.156], [8.635, 5.204, 9.485], [4.083, 9.208, 5.769], [4.332, 4.984, 9.794], [4.306, 4.5, 11.354], [9.804, 0.37, 7.003], [9.762, 7.376, 9.131], [4.896, 7.964, 5.044], [0.142, 5.61, 7.405], [4.504, 1.344, 7.768], [9.206, 0.236, 14.786], [7.115, 2.685, 13.526], [0.369, 1.413, 7.707], [4.37, 0.25, 5.345], [7.191, 3.8, 12.311], [9.456, 5.36, 5.049], [2.998, 6.586, 15.206], [3.315, 7.041, 8.35], [0.953, 0.034, 11.154], [6.444, 9.232, 10.308], [8.207, 6.273, 7.196], [3.06, 4.377, 6.103], [7.349, 2.369, 6.792], [3.039, 2.566, 17.713], [9.778, 5.124, 23.657], [6.281, 7.931, 23.712], [7.927, 10.275, 19.639], [1.031, 9.082, 23.281], [9.78, 10.374, 23.658], [8.028, 3.832, 23.286], [5.892, 10.393, 13.909], [1.03, 7.612, 21.891], [1.028, 5.088, 21.699], [2.778, 5.124, 23.653], [9.82, 6.351, 19.986], [7.102, 8.104, 13.47], [2.78, 1.248, 22.183], [6.526, 8.873, 19.32], [8.031, 9.081, 23.286], [6.276, 2.682, 23.713], [6.278, 1.245, 22.188], [1.029, 3.832, 23.281], [8.027, 2.361, 21.899], [4.832, 3.771, 17.702], [2.78, 6.498, 22.183], [6.334, 2.416, 18.241], [4.538, 10.338, 21.7], [2.827, 0.703, 20.021], [2.78, 7.934, 23.708], [4.535, 5.088, 21.701], [4.53, 3.832, 23.283], [9.932, 3.796, 19.626], [1.316, 3.338, 14.161], [6.218, 7.54, 17.657], [8.03, 7.611, 21.897], [7.748, 4.333, 15.448], [6.341, 2.027, 16.063], [8.028, 5.085, 21.703], [0.716, 4.415, 15.797], [9.679, 2.363, 18.184], [10.006, 7.261, 18.049], [4.532, 7.612, 21.895], [9.777, 1.246, 22.186], [10.218, 2.797, 16.273], [2.61, 4.17, 16.518], [2.858, 1.39, 16.01], [8.024, 0.94, 17.923], [8.029, 10.336, 21.703], [4.358, 5.354, 16.106], [6.279, 5.122, 23.66], [9.648, 0.996, 19.983], [6.239, 3.757, 19.791], [5.207, 4.068, 14.849], [1.028, 10.337, 21.699], [8.749, 9.851, 16.465], [9.782, 7.934, 23.709], [7.99, 5.012, 19.539], [4.533, 9.082, 23.284], [1.027, 2.361, 21.892], [1.16, 4.965, 19.608], [1.187, 8.214, 18.525], [6.293, 1.01, 19.974], [2.777, 6.224, 20.112], [6.281, 6.496, 22.187], [4.53, 2.363, 21.894], [9.779, 6.497, 22.185], [6.28, 10.372, 23.662], [2.781, 10.375, 23.652], [2.83, 3.809, 19.407], [2.777, 2.684, 23.707], [7.972, 6.441, 18.036], [4.561, 5.042, 19.555], [4.472, 8.923, 17.477], [9.78, 2.684, 23.71], [4.613, 6.292, 17.958], [6.83, 9.212, 16.522], [8.012, 3.559, 18.062], [0.887, 0.96, 14.924], [6.038, 6.586, 15.862], [4.515, 9.856, 19.49], [3.277, 7.901, 11.094], [6.269, 6.258, 20.061], [1.213, 2.053, 18.37], [3.745, 5.663, 12.288], [9.388, 7.951, 16.196], [8.3, 0.368, 12.556], [9.203, 9.098, 18.65], [3.149, 3.279, 11.576], [0.444, 10.503, 12.659], [0.083, 0.207, 17.007], [7.718, 5.224, 12.774], [1.45, 5.205, 12.662], [4.727, -0.042, 15.841], [4.624, 1.131, 17.949], [0.919, 10.244, 19.171], [8.082, 6.379, 14.64], [5.415, 9.268, 11.62]]}, "run_times": ["melt and quench of 2 cells with the learned potential PET-MAD, 64 runs (166 atoms): 2,112 to 5,669 s each on 4 vCPUs (AMD EPYC, Intel Xeon).", "r²SCAN relaxation, 128 runs (166 atoms): 172 to 1,540 s each on 16 vCPUs (AMD EPYC, Intel Xeon).", "HSE06 single point, 4 runs (166 atoms): 456 to 964 s each on 16 vCPUs (AMD EPYC, Intel Xeon)."]}